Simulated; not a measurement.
{"formula": "Ba2YTaO6", "space_group": "Fm-3m", "property": "point defect", "of": {"defect": "W on Ta's site"}, "method": {"name": "HSE06 supercell at one k-point, with the atoms held where r²SCAN left them after a search in PBEsol, and corrected for its size", "program": "VASP 6.6.1, with our DFT code for the band gap and the permittivities, and pydefect 0.10.1 for the correction"}, "notes": ["Each charge's spin was chosen at a k-point that splits degenerate levels, and in PBEsol unless another came close there, so a higher one may be the true one. Only the nearest neighbours are listed, so longer bonds may be left out.", "In such a compound of Ta, HSE06's gap may be too wide as well as too narrow, and the levels' depths err with it.", "Spin–orbit coupling is left out, though it is strong in the 5d shell of W, so any level or spin that involves that shell is less sure.", "The remaining notes are on the crystal's structure and ground state.", "In a wide-gap oxide of Ti, V, Nb, Ta, Mo or W, the gap in r²SCAN is typically 0 to 15% below the measured edge of absorption, by our tests."], "caution": "Some of these results are doubtful; see the notes after them.", "structure": {"cell": {"a": 8.458}, "sites": [["Ba", "8c", 0.25, 0.25, 0.25], ["Y", "4a", 0, 0, 0], ["Ta", "4b", 0.5, 0.5, 0.5], ["O", "24e", 0.2643, 0, 0]], "relaxed_in": "r²SCAN", "starting_structure": "a calculated one from the Materials Project"}, "values": {"host_band_gap_eV": 4.96, "stable_charges": [1, 0, -1, -2], "transition_levels": [{"charges": "+1/0", "above_valence_band_eV": 3.66, "below_conduction_band_eV": 1.3}, {"charges": "0/-1", "above_valence_band_eV": 4.13, "below_conduction_band_eV": 0.84}, {"charges": "-1/-2", "above_valence_band_eV": 4.69, "below_conduction_band_eV": 0.27}]}, "ground_state": {"method": "r²SCAN", "program": "our DFT code", "energy_above_hull_meV_per_atom": 0, "magnetic_order": "none"}, "notes_on_the_results": {"notes": ["The perfect crystal gains by a distortion that a defect or a carrier set off in another calculation, so it is probably unstable at 0 K, and these numbers are for the undistorted form.", "Charges from +1 to −3 were calculated, in a supercell of 60 atoms whose images lie 10.4 Å apart. There, at one mean-value k-point, away from Γ, VASP relaxed 18 defect structures with PBEsol, and then, with r²SCAN, the best at each charge that the defect held. A relaxation stops, often at its first step in the second functional, once it is predicted to gain under 4 meV more in the first or 8 meV in the second, and that gain is counted. One that runs out of steps may have up to 50 meV left. The size correction (after Kumagai and Oba) uses a static permittivity of 44.", "VASP then ran HSE06 on five of the defect's structures and on the perfect cell, with the atoms held. Those are the states that were stable in r²SCAN or might become so, with any other spin that lay lowest in PBEsol but that neither of the two could hold, and the hybrid hasn't tested any other charge. The valence-band top is the perfect cell's highest level, moved by r²SCAN's step from its k-point to the true top, and the gap of 5.0 eV is HSE06's by our DFT code. These values leave out spin–orbit coupling, which narrows the ground state's gap by 0.07 eV.", "As the Fermi level rises through the gap, the defect's charge goes from +1 to 0, then −1, then −2. (+1/0) lies 3.66 eV above the valence-band top and 1.30 eV below the conduction-band bottom. (0/−1) lies 4.13 eV above the valence-band top and 0.84 eV below the conduction-band bottom. (−1/−2) lies 4.69 eV above the valence-band top and 0.27 eV below the conduction-band bottom.", "Counting from the valence-band top, the study from r²SCAN's energies, in the same gap, has (+1/0) at 3.85 eV; (0/−1) at 4.23 eV; (−1/−2) at 4.68 eV.", "At a charge of +1, it has 6 O at 1.93 Å, where Ta had 6 O at 1.99 Å. At a charge of 0, with one unpaired electron and 83% of the atoms' spin on one W, it has 6 O at 1.93 to 2.01 Å, where Ta had 6 O at 1.99 Å. At a charge of −1, with two unpaired electrons and 88% of the atoms' spin on one W, it has 6 O at 2.01 to 2.07 Å, where Ta had 6 O at 1.99 Å. At a charge of −2, with three unpaired electrons and 86% of the atoms' spin on one W, it has 6 O at 2.08 Å, where Ta had 6 O at 1.99 Å.", "In HSE06 some of the charge is in a band at a charge of −3, so that state is left out.", "Where W has a partly filled d or f shell, its levels are less sure, since its structures and spins come from semilocal functionals, and a hybrid too can misplace such a shell. That near the conduction-band bottom, and at so high a charge, (−1/−2) may not lie in the gap at all, given the error of the correction for the cell's size.", "Another form of this crystal is 1 meV per atom lower, so this one may be unstable to a distortion that this supercell can't hold."], "on_the_method": {"known_error": "Twenty donors' levels were 0.13 eV from measured ones on average, but the eight deeper than 0.1 eV were 0.3 off and the worst 1.2."}}, "run_times": {"this_property": ["Our DFT code, HSE06 single point (10 atoms, 4×4×4 k-mesh): 15 s on 16 vCPUs (AMD EPYC).", "Our DFT code, r²SCAN single point with band energies (10 atoms, 5×5×5 k-mesh, bands at 4 k-points): 6 s on 4 vCPUs (AMD EPYC).", "Our DFT code, r²SCAN DFPT Γ-point phonons, permittivity and Born charges with their ground state (10 atoms, 4×4×4 k-mesh, further k-points of its own for the field's response): 40 s on 4 vCPUs (Intel Xeon).", "pydefect, finite-size charge corrections, 25 runs: 2 to 3 s each on 4 vCPUs, summing to 56 s.", "Its runs, timed or not, include those on the perfect crystal, and the semilocal search for the defect's structures."]}}